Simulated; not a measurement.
{"formula": "K2MgV2O7", "space_group": "P4_2/mnm", "property": "electric field gradients and quadrupole couplings", "method": {"name": "r²SCAN", "program": "dft", "known_error": "In our tests on 74 crystals, 83 quadrupole couplings of various elements lay typically 10% from the measured ones, and within 25% four times in five, though small ones can be far off."}, "notes": ["The gradients are for atoms at rest. Vzz is the tensor's principal value of largest size. A coupling is the size of eQVzz/h, for the isotope's tabulated quadrupole moment Q (Stone, IAEA, INDC(NDS)-0833, 2021). A site's number counts its element's sites in the structure's order.", "The remaining notes are on the crystal's structure and ground state.", "In a chromate or an alkali metal's vanadate, the gap in r²SCAN can be too wide, as four were by 15 to 23% in our tests."], "structure": {"cell": {"a": 8.368, "c": 11.354}, "sites": [["K", "4f", 0.1459, 0.1459, 0], ["K", "4g", 0.3189, 0.6811, 0], ["Mg", "4d", 0, 0.5, 0.25], ["V", "8j", 0.3579, 0.3579, 0.2114], ["O", "4e", 0, 0, 0.3457], ["O", "8j", 0.359, 0.359, 0.3565], ["O", "16k", 0.0891, 0.676, 0.3433]], "relaxed_in": "r²SCAN", "starting_structure": "a measured one from the Crystallography Open Database"}, "values": {"sites": {"K1": {"Vzz_1e21_V_per_m2": 0.36, "asymmetry": 0.71, "isotope": "39K", "quadrupole_coupling_size_MHz": 0.52, "highest_NQR_line_MHz": 0.281}, "K2": {"Vzz_1e21_V_per_m2": 2.2, "asymmetry": 0.75, "isotope": "39K", "quadrupole_coupling_size_MHz": 3.2, "highest_NQR_line_MHz": 1.74}, "Mg": {"Vzz_1e21_V_per_m2": 0.82, "asymmetry": 0.0, "isotope": "25Mg", "quadrupole_coupling_size_MHz": 3.93, "highest_NQR_line_MHz": 1.18}, "V": {"Vzz_1e21_V_per_m2": 3.5, "asymmetry": 0.41, "Vzz_axis": "towards a neighbouring O", "isotope": "51V", "quadrupole_coupling_size_MHz": 4.41, "highest_NQR_line_MHz": 0.928}, "O1": {"Vzz_1e21_V_per_m2": 3.71, "asymmetry": 0.12, "isotope": "17O", "quadrupole_coupling_size_MHz": 2.29, "highest_NQR_line_MHz": 0.686}, "O2": {"Vzz_1e21_V_per_m2": 1.87, "asymmetry": 0.56, "isotope": "17O", "quadrupole_coupling_size_MHz": 1.16, "highest_NQR_line_MHz": 0.329}, "O3": {"Vzz_1e21_V_per_m2": -2.45, "asymmetry": 0.76, "isotope": "17O", "quadrupole_coupling_size_MHz": 1.51, "highest_NQR_line_MHz": 0.417}}}, "ground_state": {"method": "r²SCAN", "program": "dft", "energy_above_hull_meV_per_atom": 0, "magnetic_order": "none"}, "notes_on_the_results": {"notes": ["By Löwdin's projections, V's d orbitals hold 3.30 electrons, and dxy + dx²−y² − (dxz + dyz)/2 − dz² is +0.14, with z along the axis of Vzz. These counts move charge from anions to cations, so they compare only between sites with like neighbours, and to about 0.03 electron. A positive imbalance makes Vzz more positive, but uneven p orbitals, which aren't counted, often outweigh it."]}, "run_times": {"this_property": ["r²SCAN single point with electric field gradients (48 atoms, 64 k-points): 21 s on 16 vCPUs (AMD EPYC).", "r²SCAN single point (48 atoms, 64 k-points): 34 s on 16 vCPUs (AMD EPYC).", "Together these used 15 vCPU-minutes."]}}